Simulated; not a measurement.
{"formula": "Li7Sn2", "space_group": "Cmmm", "property": "surface energy and work function", "of": {"face": "(1 1 0)", "terminations": ["Li, with Li at 0.22 Å and Sn at 1.29 Å beneath it as cut", "Li, with Sn at 1.07 Å beneath it as cut"]}, "method": {"name": "r²SCAN on a slab", "program": "dft", "known_error": "In our r²SCAN tests, work functions were 0.2 eV too low on average and up to 0.7 (37 faces of 16 crystals), and five elements' mean surface energies within 21% of measurement; compounds' are untested."}, "notes": ["The surface stress is rough: in our test on one face of a metal, it went from 0.8 to 1.9 N/m with the mesh and the thickness.", "The cut breaks 30.1 Li–Li (2.83 to 3.36 Å), 15.0 Li–Sn (2.84 to 2.88 Å) and 2.5 Sn–Sn (3.16 Å) bonds per nm², for the two new faces together.", "The slab's two sides differ, so its energy and stress are their means, and any pair of numbers is in the order of the terminations.", "The slab is bare and stoichiometric. A learned potential (PET-OMat) chose its cut and starting positions, from which r²SCAN relaxed it, with its middle held. A reconstruction may have been missed, and no other thickness was tried.", "The values leave out spin–orbit coupling."], "caution": "Some of these results are doubtful; see the notes after them.", "values": {"mean_surface_energy_J_per_m2": 0.54, "work_function_eV": [2.98, 3.12], "mean_tensile_surface_stress_averaged_over_directions_N_per_m": 0.7, "outer_atoms_move_out_from_slab_middle_A": [{"Li": -0.08}, {"Li": 0.31}]}, "structure": {"cell": {"a": 9.786, "b": 13.825, "c": 4.713}, "sites": [["Li", "2a", 0, 0, 0], ["Li", "2c", 0.5, 0, 0.5], ["Li", "4g", 0.3443, 0, 0], ["Li", "4j", 0, 0.1737, 0.5], ["Li", "8p", 0.186, 0.1582, 0], ["Li", "8q", 0.1576, 0.3399, 0.5], ["Sn", "4h", 0.1617, 0, 0.5], ["Sn", "4i", 0, 0.3186, 0]], "relaxed_in": "r²SCAN", "starting_structure": "a measured one from the Crystallography Open Database", "slab": {"atoms": 36, "thickness_A": 16.0, "surface_cell": {"a": 4.71, "b": 8.47, "gamma": 90.0}}}, "ground_state": {"method": "r²SCAN", "program": "dft", "energy_above_hull_meV_per_atom": 3, "magnetic_order": "none"}, "notes_on_the_results": {"notes": ["Relaxing moves Li atoms by up to 2.1 Å, so the values are of a face that has rearranged, and may no longer end as it was cut.", "Another cut of this face gives 0.55 J/m².", "Another cut of this face, which the learned potential puts about as low or lower, wasn't calculated to the end or failed a check."]}, "run_times": {"this_property": ["The learned potential PET-OMat, first guess at the structure, which DFT may not use (18 atoms): 9 s on 4 vCPUs (AMD EPYC).", "The learned potential PET-OMat, screening and relaxations of candidate slabs, 4 runs: from 1.7 min (at most 112 atoms, 1 face) to 8.0 min (at most 112 atoms, 13 faces) on 16 vCPUs (AMD EPYC), summing to 19 min.", "r²SCAN relaxation in a fixed cell, 5 runs (cell with vacuum): from 29 s (36 atoms, 32 k-points, 5 steps) to 97 s (72 atoms, 20 k-points, 9 steps) on 16 vCPUs (AMD EPYC), summing to 4.7 min.", "r²SCAN single point, 9 runs: from 21 s (18 atoms, 756 k-points) to 64 s (72 atoms, 42 k-points, cell with vacuum) on 16 vCPUs (AMD EPYC), summing to 5.7 min.", "Together these used 7.8 vCPU-hours.", "These runs were for 5 cuts of its faces together."]}}